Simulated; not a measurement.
{"material": "amorphous SiO₂/largely crystalline HfO₂ with an oxide layer of 75% Dy and 25% Na", "family": "dipole layers between amorphous silica and largely crystalline hafnia", "design": {"dopant": "Na", "codopant": "Dy", "share": 75}, "added_cations_1e14_per_cm2": {"Dy": 5.44, "Na": 1.81}, "method": "Learned potentials made this structure. NEP89 quenched the two films, and PET-MAD relaxed them, and then, with every mass set to 25 u, melted the middle of the stack at 5000 K, held it at 3200 K for 4.5 ps, cooled it to 1400 K in 9 ps and then to 100 K, and relaxed it. r²SCAN in our DFT code at 500 eV (PAW, Γ point, dipole correction) then relaxed it for up to 12 steps, towards 0.12 eV/Å. Atoms tagged 0 stayed where the potentials put them, and those tagged 2 moved as one body. The undoped stacks' and crystalline oxides' values were calculated beforehand in our DFT code, with the same PAW files. A threshold shift is the vacuum step of a blank, which is the same stack with a layer of HfO₂, less this stack's. The learned potential is poor for open 4f shells, so it melted Y in place of Dy, and only the DFT relaxation tells the two apart. There Dy is trivalent, with its 4f electrons held in the core, so their levels are left out of the gap.", "check_against_measurements": "This method missed its check: for six elements, differences between mean shifts were 0.32 V off, where 0.25 was allowed and predicting no change gives 0.44. That supports a large change's direction, and not its size. The other quantities are unchecked. Measured with Dy alone, in other stacks: about −0.25 V from a 1 nm cap, of which an unknown share reached the interface (Van Elshocht et al., Journal of Vacuum Science and Technology B 27, 209, 2009). No measured shift was compared for Na.", "limits": "There is no silicon channel, gate metal or fixed charge, and the layer was put at the interface by hand. The potentials have no explicit long-range electrostatics. PET-MAD's energies favour large dipoles more than r²SCAN's do, so it probably exaggerates differences between layers. The slab's free faces can set its gap. The melt's height is fixed by an assumed volume for each oxide, which the added thickness mostly repeats.", "note": "This is one small glass. Its step scatters from glass to glass by 0.6 to 1.2 V, depending on the layer, so only the mean of many is a prediction. A state's shares are as our DFT code divides it among the atoms, and another division would give other shares.", "caution": "Some of these results are doubtful; see the notes after them.", "zero_of_the_shifts": "The blank only adds HfO₂ to HfO₂, which should shift nothing, yet its vacuum step lies 0.26 ± 0.05 V from that of the stack with no layer, for an unknown cause. So the zero of these shifts is unsure by about that much, and those from the blank were mostly more negative than the measured ones.", "threshold_shift_of_all_cells_V": {"mean": -0.84, "standard_error": 0.089, "cells": 127, "mean_from_the_stack_with_no_layer": -0.579}, "r2SCAN": {"vacuum_step_hafnia_less_silica_eV": 0.971, "slab_gap_eV": 3.021, "highest_filled_state_shares": {"Si": 0.0, "O": 0.95, "Hf": 0.05, "Dy": 0.0, "Na": 0.0}, "lowest_empty_state_shares": {"Si": 0.26, "O": 0.68, "Hf": 0.0, "Dy": 0.02, "Na": 0.03}, "threshold_shift_V": -2.367, "largest_force_left_eV_per_angstrom": 0.515, "dopants": {"Dy": {"effective_coordination_number": 4.97, "oxygen_bond_angstrom": 2.261, "share_of_its_oxygens_on_Si": 0.46, "share_of_its_oxygens_on_Hf": 0.58}, "Na": {"effective_coordination_number": 5.16, "oxygen_bond_angstrom": 2.419, "share_of_its_oxygens_on_Si": 0.55, "share_of_its_oxygens_on_Hf": 0.36}}, "Si_O_Si_bridges": 44, "oxygens_on_one_Si": 8, "O_O_bonds": 0}, "structure_from_the_learned_potentials": {"cell_angstrom": [10.5, 10.5, 29.0], "elements": "Si O O Si O O O O O O O O O O Si O O O O Si O Si O Si O O O Si O O Si O Si Si O O O O O Si O O Si Si Si Si Si O O O O O O Si Si O O O Si Si Si Si O O O O O O Si Si O O O O Hf O O Hf Hf O O Hf O O O O O Hf Hf O O Hf Hf O O Hf O O O O O Hf O O O Hf Hf Hf O O Hf O O O Hf O O O O O O O O Hf O Hf Hf Hf Hf O O O O O O O O Hf Hf Hf Hf O O O O Dy Dy Dy O O Dy O O Na O Na Dy O Dy O O O", "tags": "100111110011010010000000101011011001100100010100000110010011110011111001221221222221111112221121211121212221121212221122112211212111221212221111111111111111111111", "positions_angstrom": [[5.298, 5.51, 10.016], [6.033, 1.217, 6.343], [3.886, 8.082, 8.659], [2.393, 4.108, 13.128], [0.154, 1.974, 11.25], [2.084, 7.58, 12.236], [0.34, 0.418, 9.269], [6.55, 6.28, 10.604], [4.447, 2.524, 8.07], [1.002, 2.716, 5.307], [1.935, 3.583, 14.55], [7.842, 2.318, 11.481], [8.086, 0.843, 8.029], [1.369, 7.977, 9.768], [3.244, 1.565, 8.6], [6.092, 9.52, 7.876], [1.343, 4.721, 12.049], [9.304, 9.105, 8.078], [6.905, 5.936, 6.072], [1.547, 9.244, 5.91], [5.449, 5.414, 8.322], [9.769, 4.477, 8.539], [0.288, 3.91, 7.439], [2.596, 6.413, 6.033], [7.758, 9.064, 12.341], [10.462, 9.365, 5.631], [8.665, 10.39, 10.41], [6.982, 0.121, 7.046], [3.257, 3.045, 12.279], [5.255, 3.958, 10.604], [2.14, 1.703, 5.921], [9.377, 4.244, 11.781], [3.462, 6.686, 12.298], [4.805, 9.402, 8.847], [7.857, 9.764, 5.977], [9.072, 3.22, 9.35], [4.511, 7.628, 13.062], [8.753, 5.523, 7.849], [1.642, 5.239, 5.435], [4.768, 2.863, 11.746], [5.622, 3.816, 6.171], [9.032, 7.354, 6.014], [8.516, 5.862, 6.285], [9.01, 9.991, 11.976], [4.952, 2.414, 6.519], [1.292, 1.088, 10.463], [9.152, 8.893, 6.443], [4.192, 6.049, 6.014], [2.104, 0.169, 5.369], [2.278, 7.878, 5.328], [9.487, 4.816, 5.424], [2.396, 2.109, 9.856], [3.312, 5.457, 13.379], [5.515, 5.344, 6.686], [2.284, 7.912, 8.411], [4.932, 9.506, 10.475], [2.138, 6.531, 7.588], [2.01, 1.713, 7.557], [9.282, 10.486, 8.936], [0.832, 7.966, 11.286], [0.06, 5.25, 11.29], [9.243, 2.787, 10.951], [3.814, 0.082, 8.437], [1.738, 9.137, 7.514], [0.178, 5.171, 9.686], [0.034, 9.247, 11.942], [3.943, 6.173, 10.803], [4.664, 10.466, 12.945], [4.112, 0.078, 11.462], [0.465, 4.179, 5.849], [3.65, 2.209, 5.572], [2.417, 0.073, 11.218], [7.325, 10.088, 23.627], [2.077, 3.076, 23.644], [7.605, 8.294, 19.507], [2.078, 10.081, 23.632], [4.521, 6.573, 23.693], [10.313, 6.671, 17.316], [5.95, 3.077, 22.153], [9.765, 3.08, 23.69], [7.325, 3.084, 23.62], [0.705, 10.082, 22.161], [9.766, 6.584, 23.684], [7.648, 2.838, 15.212], [1.095, 5.053, 17.76], [1.034, 8.458, 17.927], [4.353, 6.917, 16.169], [4.767, 3.131, 18.28], [4.338, 8.619, 15.03], [2.077, 6.584, 23.643], [4.521, 3.071, 23.688], [0.707, 3.083, 22.169], [1.987, 4.685, 19.531], [9.108, 7.269, 18.874], [10.09, 4.831, 21.875], [4.94, 9.856, 18.316], [2.113, 8.329, 21.681], [0.836, 10.086, 20.058], [6.233, 10.028, 19.994], [0.34, 0.02, 15.691], [7.362, 8.331, 21.676], [7.866, 3.811, 16.898], [10.088, 8.333, 21.869], [1.36, 6.6, 20.011], [2.116, 4.834, 21.688], [8.62, 8.332, 23.258], [3.369, 1.324, 23.266], [7.293, 1.378, 19.456], [6.197, 6.754, 19.904], [7.363, 4.839, 21.672], [1.898, 1.373, 19.597], [4.52, 10.074, 23.691], [4.162, 10.098, 16.482], [9.766, 10.082, 23.684], [8.616, 1.332, 23.255], [7.36, 1.332, 21.669], [9.544, 8.368, 16.316], [1.134, 6.714, 15.631], [10.089, 1.335, 21.871], [4.834, 1.325, 21.869], [6.1, 4.605, 17.503], [2.552, 9.432, 14.621], [4.839, 4.828, 21.878], [3.369, 8.323, 23.266], [5.777, 1.271, 18.032], [5.194, 6.542, 18.154], [8.617, 4.831, 23.258], [10.241, 9.953, 17.549], [5.951, 10.077, 22.158], [0.797, 3.096, 20.041], [3.33, 10.377, 19.377], [3.532, 2.813, 16.734], [2.113, 1.336, 21.681], [4.837, 8.325, 21.875], [1.192, 0.995, 17.78], [7.327, 6.583, 23.637], [8.563, 10.155, 18.759], [0.708, 6.582, 22.166], [5.956, 6.578, 22.163], [3.372, 4.825, 23.271], [2.133, 8.488, 19.592], [3.712, 5.141, 18.413], [3.897, 7.981, 18.775], [3.258, 2.91, 19.56], [6.357, 8.302, 17.823], [6.618, 7.324, 12.515], [2.378, 0.986, 15.901], [7.59, 3.841, 13.328], [8.398, 2.53, 18.27], [8.893, 5.441, 16.62], [0.594, 8.634, 14.657], [6.063, 2.907, 19.989], [8.946, 0.545, 13.162], [6.668, 2.363, 9.486], [10.225, 6.798, 11.594], [7.532, 7.389, 15.775], [6.765, 0.419, 13.72], [6.255, 9.082, 14.696], [2.625, 5.139, 16.134], [5.738, 2.724, 13.011], [4.74, 1.488, 10.835], [7.318, 5.855, 13.789]]}, "structure_after_r2SCAN": {"cell_angstrom": [10.5, 10.5, 29.0], "elements": "Si O O Si O O O O O O O O O O Si O O O O Si O Si O Si O O O Si O O Si O Si Si O O O O O Si O O Si Si Si Si Si O O O O O O Si Si O O O Si Si Si Si O O O O O O Si Si O O O O Hf O O Hf Hf O O Hf O O O O O Hf Hf O O Hf Hf O O Hf O O O O O Hf O O O Hf Hf Hf O O Hf O O O Hf O O O O O O O O Hf O Hf Hf Hf Hf O O O O O O O O Hf Hf Hf Hf O O O O Dy Dy Dy O O Dy O O Na O Na Dy O Dy O O O", "tags": "100111110011010010000000101011011001100100010100000110010011110011111001221221222221111112221121211121212221121212221122112211212111221212221111111111111111111111", "positions_angstrom": [[5.273, 5.494, 10.018], [6.033, 1.217, 6.343], [3.886, 8.082, 8.659], [2.394, 4.151, 13.0], [0.174, 1.948, 11.289], [2.078, 7.624, 12.189], [0.319, 0.427, 9.267], [6.502, 6.114, 10.813], [4.447, 2.524, 8.07], [1.002, 2.716, 5.307], [1.888, 3.65, 14.397], [7.878, 2.349, 11.491], [8.086, 0.843, 8.029], [1.377, 7.983, 9.733], [3.244, 1.565, 8.6], [6.092, 9.52, 7.876], [1.444, 4.766, 11.845], [9.304, 9.105, 8.078], [6.905, 5.936, 6.072], [1.547, 9.244, 5.91], [5.449, 5.414, 8.322], [9.769, 4.477, 8.539], [0.288, 3.91, 7.439], [2.596, 6.413, 6.033], [8.356, 8.389, 11.923], [10.462, 9.365, 5.631], [8.599, 10.421, 10.376], [6.982, 0.121, 7.046], [3.224, 3.008, 12.224], [5.174, 3.919, 10.5], [2.14, 1.703, 5.921], [9.44, 4.28, 11.745], [3.448, 6.744, 12.183], [4.805, 9.402, 8.847], [7.857, 9.764, 5.977], [9.115, 3.212, 9.362], [4.447, 7.797, 12.826], [8.753, 5.523, 7.849], [1.642, 5.239, 5.435], [4.711, 2.849, 11.645], [5.622, 3.816, 6.171], [9.032, 7.354, 6.014], [8.516, 5.862, 6.285], [9.005, 9.79, 11.856], [4.952, 2.414, 6.519], [1.293, 1.064, 10.465], [9.152, 8.893, 6.443], [4.192, 6.049, 6.014], [2.104, 0.169, 5.369], [2.278, 7.878, 5.328], [9.487, 4.816, 5.424], [2.362, 2.113, 9.835], [3.366, 5.487, 13.26], [5.515, 5.344, 6.686], [2.284, 7.912, 8.411], [4.978, 9.508, 10.464], [2.138, 6.531, 7.588], [2.01, 1.713, 7.557], [9.27, 10.487, 8.931], [0.84, 8.006, 11.241], [0.09, 5.311, 11.227], [9.292, 2.791, 10.974], [3.814, 0.082, 8.437], [1.738, 9.137, 7.514], [0.173, 5.236, 9.626], [0.189, 9.407, 11.791], [3.888, 6.176, 10.695], [4.745, 10.643, 12.893], [4.152, 0.096, 11.423], [0.465, 4.179, 5.849], [3.65, 2.209, 5.572], [2.472, 0.075, 11.173], [7.689, 10.633, 23.101], [2.441, 3.622, 23.118], [7.947, 8.836, 19.015], [2.442, 10.627, 23.106], [4.885, 7.119, 23.167], [10.712, 7.155, 16.945], [6.314, 3.622, 21.627], [10.129, 3.626, 23.164], [7.689, 3.63, 23.094], [1.069, 10.628, 21.634], [10.13, 7.129, 23.158], [7.862, 3.119, 14.781], [1.462, 5.517, 17.31], [1.441, 9.002, 17.388], [4.561, 7.39, 15.743], [5.144, 3.67, 17.769], [4.476, 9.079, 14.606], [2.441, 7.129, 23.117], [4.885, 3.617, 23.162], [1.071, 3.629, 21.643], [2.366, 5.207, 19.048], [9.479, 7.827, 18.455], [10.454, 5.377, 21.349], [5.305, 10.403, 17.78], [2.477, 8.875, 21.155], [1.178, 10.619, 19.502], [6.559, 10.582, 19.458], [0.521, 0.57, 15.257], [7.726, 8.877, 21.15], [8.193, 4.347, 16.371], [10.452, 8.878, 21.343], [1.701, 7.148, 19.452], [2.48, 5.38, 21.162], [8.984, 8.878, 22.732], [3.733, 1.87, 22.74], [7.649, 1.928, 18.952], [6.549, 7.295, 19.394], [7.727, 5.385, 21.145], [2.253, 1.92, 19.083], [4.884, 10.62, 23.165], [4.731, 10.7, 15.85], [10.13, 10.628, 23.157], [8.98, 1.877, 22.728], [7.724, 1.878, 21.143], [9.853, 8.849, 15.962], [1.44, 7.181, 15.22], [10.453, 1.88, 21.344], [5.198, 1.87, 21.343], [6.474, 5.15, 17.014], [2.704, 9.96, 14.348], [5.203, 5.374, 21.352], [3.733, 8.869, 22.74], [6.157, 1.819, 17.503], [5.544, 7.079, 17.658], [8.981, 5.377, 22.732], [10.58, 10.485, 17.136], [6.315, 10.623, 21.632], [1.162, 3.631, 19.527], [3.671, 10.932, 18.777], [3.936, 3.4, 16.194], [2.477, 1.882, 21.155], [5.201, 8.871, 21.349], [1.52, 1.565, 17.279], [7.691, 7.128, 23.111], [8.888, 10.71, 18.292], [1.072, 7.128, 21.64], [6.32, 7.124, 21.637], [3.736, 5.37, 22.745], [2.506, 9.028, 19.065], [4.079, 5.668, 17.929], [4.278, 8.543, 18.266], [3.62, 3.43, 19.022], [6.717, 8.829, 17.301], [6.627, 7.499, 12.61], [2.572, 1.571, 15.388], [7.436, 4.166, 12.994], [8.723, 3.09, 17.731], [9.307, 5.915, 16.204], [0.779, 9.106, 14.299], [6.42, 3.448, 19.468], [8.72, 0.258, 13.071], [6.724, 2.324, 9.512], [10.278, 6.832, 11.56], [7.903, 7.872, 15.448], [6.81, 0.925, 13.927], [6.471, 9.216, 14.109], [2.986, 5.602, 15.745], [5.692, 2.811, 12.904], [4.733, 1.49, 10.723], [7.25, 6.025, 13.934]]}, "notes_on_the_results": {"known_limit": "Where our DFT code holds a lanthanide's 4f shell in the core, it uses pslibrary's PAW files with an added f projector. That projector was set by agreement with VASP, so a repeat in VASP isn't wholly independent. "}, "run_times": ["melt and quench of 2 cells with the learned potential PET-MAD, 64 runs (162 atoms): 2,286 to 7,151 s each on 4 vCPUs (AMD EPYC, Intel Xeon).", "r²SCAN relaxation in our DFT code, 127 runs (162 atoms): 120 to 1,140 s each on 16 vCPUs (AMD EPYC, Intel Xeon).", "HSE06 single point in our DFT code, 4 runs (162 atoms): 818 to 1,476 s each on 16 vCPUs (Intel Xeon)."]}